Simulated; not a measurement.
{"formula": "Mg3Ag4Al", "space_group": "R-3m", "property": "Bader charges", "method": {"name": "r²SCAN, with Bader's analysis of the density", "program": "our DFT code", "known_error": "In our tests on over 100 crystals, our DFT code's and VASP's mean charges of an element differed by 0.01 e in the median, and by about 0.3 e at most, in perchlorates, where our DFT code's match a calculation with all the electrons."}, "notes": ["Sites are numbered by element in the order of the structure's list, and are given only where an element's atoms differ by 0.05 e or more.", "A Bader charge is not an oxidation state: in a salt it's usually smaller, and in an alloy it also counts how the atoms share the space.", "Our own script averages the atoms' charges, and gives any maximum of the density on a bond between two like atoms of a non-metal or metalloid to those atoms.", "Electrons between the atoms, as in an electride, count as an atom's unless the density has a maximum there."], "values": {"mean_charges_e": {"Mg": 1.57, "Ag": -1.38, "Al": 0.82}, "charges_of_unlike_sites_e": {"Ag1": -1.24, "Ag2": -1.53}, "mean_basin_volumes_Å3": {"Mg": 6.1, "Ag": 26.9, "Al": 13.4}}, "structure": {"cell": {"a": 4.614, "c": 22.659}, "sites": [["Mg", "3a", 0, 0, 0], ["Mg", "6c", 0, 0, 0.2504], ["Ag", "6c", 0, 0, 0.1273], ["Ag", "6c", 0, 0, 0.3779], ["Al", "3b", 0, 0, 0.5]], "relaxed_in": "r²SCAN", "starting_structure": "a calculated one, made by putting other elements into a structure from the Materials Project or the Crystallography Open Database and relaxing it with the learned potential PET-OMat"}, "ground_state": {"method": "r²SCAN", "program": "our DFT code", "energy_above_hull_meV_per_atom": 3, "magnetic_order": "none"}, "run_times": {"this_property": ["Our DFT code, r²SCAN single point with Bader charges (8 atoms, 864 k-points): 20 s on 4 vCPUs (AMD EPYC)."]}}